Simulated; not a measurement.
{"formula": "La3YSe6", "space_group": "P2_1/c", "property": "Bader charges", "method": {"name": "r²SCAN+rVV10, with Bader's analysis of the density", "program": "our DFT code", "known_error": "In our tests on over 100 crystals, our DFT code's and VASP's mean charges of an element differed by 0.01 e in the median, and by about 0.3 e at most, in perchlorates, where our DFT code's match a calculation with all the electrons."}, "notes": ["Sites are numbered by element in the order of the structure's list, and are given only where an element's atoms differ by 0.05 e or more.", "A Bader charge is not an oxidation state: in a salt it's usually smaller, and in an alloy it also counts how the atoms share the space.", "Our own script averages the atoms' charges, and gives any maximum of the density on a bond between two like atoms of a non-metal or metalloid to those atoms.", "The remaining notes are on the crystal's structure and ground state.", "The gap in r²SCAN+rVV10 is typically 20 to 30% too narrow, by our tests."], "caution": "The crystal's structure or ground state is in some doubt; see the notes after the results.", "structure": {"cell": {"a": 7.087, "b": 7.842, "c": 12.654, "beta": 122.93}, "sites": [["La", "2a", 0, 0, 0], ["La", "4e", 0.2933, 0.0987, 0.7528], ["Y", "2d", 0.5, 0, 0.5], ["Se", "4e", 0.102, 0.0615, 0.258], ["Se", "4e", 0.2563, 0.679, 0.0775], ["Se", "4e", 0.4114, 0.188, 0.0766]], "relaxed_in": "r²SCAN+rVV10", "starting_structure": "a calculated one from the Alexandria database"}, "values": {"mean_charges_e": {"La": 1.87, "Y": 1.96, "Se": -1.26}, "charges_of_unlike_sites_e": {"La1": 1.83, "La2": 1.88}, "mean_basin_volumes_Å3": {"La": 22.4, "Y": 14.8, "Se": 35.5}}, "ground_state": {"method": "r²SCAN+rVV10", "program": "our DFT code", "energy_above_hull_meV_per_atom": 76, "magnetic_order": "none"}, "notes_on_the_results": {"notes": ["The remaining notes are on the crystal's structure and ground state.", "The crystal lies 76 meV per atom above another structure of this formula, one built by analogy with a form of La₃LuSe₆, in space group Pnnm."]}, "run_times": {"this_property": ["Our DFT code, r²SCAN+rVV10 single point with Bader charges (20 atoms, 72 k-points): 36 s on 16 vCPUs (Intel Xeon)."]}}